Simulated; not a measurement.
{"formula": "LiEu2IrO6", "space_group": "P2_1/c", "property": "surface energy and work function", "of": {"face": "(0 1 1)", "terminations": ["half a plane of Li, with O at 0.73 Å beneath it as cut", "half a plane of Li, with O at 0.74 Å beneath it as cut"]}, "method": {"name": "r²SCAN on a slab", "program": "dft", "known_error": "In our r²SCAN tests on four faces of Fe and Ni, work functions were 0.25 to 1.0 eV too low, and Fe's mean surface energy matched measurement; other magnets' are untested."}, "notes": ["The slab was started in the crystal's magnetic order, and no other was tried at the face.", "Its f electrons can settle in other orbitals than the crystal's, which isn't checked directly. In our tests that moved a metal's surface energy by about 0.1 J/m², and made an oxide's far too high.", "The surface stress is rough: in our test on one face of a metal, it went from 0.8 to 1.9 N/m with the mesh and the thickness.", "The moments are sizes, for each element's outermost atoms, however deep those lie. Each is within a sphere whose radius is about 0.4 of its atom's shortest bond, so a change in that bond at the face changes the value by that alone.", "The cut leaves half of one plane on each side, and a face that ends in a whole plane can have very different values.", "The cut breaks 15.5 Eu–O (2.37 to 2.67 Å) and 11.6 Li–O (2.03 to 2.13 Å) bonds per nm², for the two new faces together.", "The slab's two sides differ, so its energy and stress are their means, and any pair of numbers is in the order of the terminations.", "The slab is bare and stoichiometric. A learned potential (PET-OMat) chose its cut and starting positions, from which r²SCAN relaxed it, with its middle held. A reconstruction may have been missed, and no other thickness was tried.", "The values leave out spin–orbit coupling.", "The remaining notes are on the crystal's structure and ground state.", "r²SCAN can make the volume of a compound of divalent Eu 5% too small. It also binds trivalent Eu too weakly, by about 0.6 eV for each Eu atom beyond its usual error, in our test against measurement.", "The magnetic orders were compared without spin–orbit coupling, which is strong on Ir, and can change which is lowest.", "r²SCAN can give a metal moments that are too large, or that the real one lacks, and can choose the wrong order."], "caution": "The crystal's structure or ground state is in some doubt; see the notes after the results.", "structure": {"cell": {"a": 5.421, "b": 5.679, "c": 9.337, "beta": 125}, "sites": [["Li", "2a", 0, 0, 0], ["Eu", "4e", 0.2361, 0.0618, 0.748], ["Ir", "2d", 0.5, 0, 0.5], ["O", "4e", 0.1583, 0.1848, 0.4557], ["O", "4e", 0.2704, 0.7095, 0.4518], ["O", "4e", 0.3463, 0.0263, 0.2557]], "relaxed_in": "r²SCAN", "starting_structure": "a measured one from the Crystallography Open Database", "slab": {"atoms": 60, "thickness_A": 13.7, "surface_cell": {"a": 5.42, "b": 9.53, "gamma": 90.4}}}, "values": {"mean_surface_energy_J_per_m2": 0.98, "work_function_eV": [3.68, 3.91], "mean_tensile_surface_stress_averaged_over_directions_N_per_m": 0.0, "outer_atoms_move_out_from_slab_middle_A": [{"Li": -0.4}, {"Li": -0.52}], "moment_within_spheres_of_topmost_atoms_μB": [{"Eu": 6.16, "Ir": 0.94}, {"Eu": 6.2, "Ir": 0.99}], "their_moment_within_spheres_in_the_crystal_μB": [{"Eu": 6.14, "Ir": 0.98}, {"Eu": 6.14, "Ir": 0.98}]}, "ground_state": {"method": "r²SCAN", "program": "dft", "energy_above_hull_meV_per_atom": 0, "magnetic_order": "ferrimagnetic"}, "notes_on_the_results": {"notes": ["Another cut of this face gives 1.01 J/m², as the mean of its two sides.", "The remaining notes are on the crystal's structure and ground state.", "Its Eu has a moment of about 6 μB, which marks it as trivalent, or nearly so. The real trivalent ion has no moment in its ground state, since its orbital moment, which is left out here, cancels its spin. r²SCAN also puts its one empty majority-spin 4f level at or just above the Fermi level, which closes any real gap or makes it far too narrow.", "r²SCAN puts europium's filled 4f states too high, which often closes a gap, and then makes its magnetic order unreliable. In that functional the crystal's electrons nearly fill whole bands, so the real one may well be a semiconductor."]}, "run_times": {"this_property": ["The learned potential PET-OMat, first guess at the structure, which DFT may not use (20 atoms): 9 s on 4 vCPUs (Intel Xeon).", "The learned potential PET-OMat, screening and relaxations of candidate slabs, 3 runs (at most 96 atoms): from 2.2 min (1 face) to 7.0 min (14 faces) on 16 vCPUs, summing to 15 min.", "r²SCAN relaxation in a fixed cell, 5 runs (spin-polarised, cell with vacuum): from 2.7 min (40 atoms, 49 k-points, 6 steps) to 7.4 min (60 atoms, 28 k-points, 6 steps) on 16 vCPUs (AMD EPYC), summing to 22 min.", "r²SCAN single point, 8 runs (spin-polarised): from 71 s (20 atoms, 900 k-points) to 6.8 min (60 atoms, 60 k-points, cell with vacuum) on 16 vCPUs (AMD EPYC), summing to 27 min.", "Together these used 17 vCPU-hours.", "These runs were for 5 cuts of its faces together."]}}